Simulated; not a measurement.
{"formula": "Ba8RhPdAg2", "space_group": "P2/m", "property": "Bader charges", "method": {"name": "r²SCAN, with Bader's analysis of the density", "program": "our DFT code", "known_error": "In our tests on over 100 crystals, our DFT code's and VASP's mean charges of an element differed by 0.01 e in the median, and by about 0.3 e at most, in perchlorates, where our DFT code's match a calculation with all the electrons."}, "notes": ["A Bader charge is not an oxidation state: in a salt it's usually smaller, and in an alloy it also counts how the atoms share the space.", "Our own script averages the atoms' charges, and gives any maximum of the density on a bond between two like atoms of a non-metal or metalloid to those atoms.", "Electrons between the atoms, as in an electride, count as an atom's unless the density has a maximum there."], "values": {"mean_charges_e": {"Ba": 0.87, "Rh": -2.02, "Pd": -1.79, "Ag": -1.57}, "mean_basin_volumes_Å3": {"Ba": 44.8, "Rh": 47.7, "Pd": 49.5, "Ag": 55.6}}, "structure": {"cell": {"a": 7.685, "b": 9.466, "c": 7.79, "beta": 90.43}, "sites": [["Ba", "2m", 0.2585, 0, 0.2979], ["Ba", "2n", 0.2696, 0.5, 0.3078], ["Ba", "4o", 0.2081, 0.2418, 0.8268], ["Rh", "1a", 0, 0, 0], ["Pd", "1b", 0, 0.5, 0], ["Ag", "2l", 0.5, 0.2455, 0.5]], "relaxed_in": "r²SCAN", "starting_structure": "a calculated one from the Alexandria database"}, "ground_state": {"method": "r²SCAN", "program": "our DFT code", "energy_above_hull_meV_per_atom": 27, "magnetic_order": "none"}, "run_times": {"this_property": ["Our DFT code, r²SCAN single point with Bader charges (12 atoms, 160 k-points): 31 s on 16 vCPUs (AMD EPYC)."]}}